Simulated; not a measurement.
{"formula": "Co7Ni2", "space_group": "P-31m", "property": "orbital make-up of the electronic states", "method": {"name": "r²SCAN, with Löwdin's projections of the states", "program": "our DFT code", "known_error": "In our tests on 61 crystals, our DFT code and VASP agreed within 0.05 eV on a centre and 1 point on a share nine times in ten, but another choice of orbitals often changes a share by 10 to 60% of itself, and typically moves a centre by 0.1 eV, or by 0.3 for an early metal's d and 0.7 for a metal's p."}, "notes": ["Our DFT code projects the states on free atoms' orbitals, made orthogonal by Löwdin's method, and our own script averages over energy, so counts and shares are approximate.", "A shell's centre is the mean energy of the middle 80% of its filled states, over all its element's atoms, and its marks are the means around their 10% and 90% points. Its count includes its share of the bonds, so a formally empty shell has one too.", "Energies are from the Fermi level, and states are counted down to −12 eV. A shell may have gaps between its marks, so its centre is a mean and needn't be a level. Weight in a distant band can pull a mark far out, and the centre too.", "Densities of states are of both spins, and are converged to about 5%, except beside narrow peaks and in dips. Those at the Fermi level are averaged over about 0.1 eV, so beside a steep edge they take in its tail.", "The rest of the states lies in shells that aren't named, such as most elements' outer s, or in no orbital, as between the atoms. Most metals' empty p shells aren't projected on, so their neighbours' counts and shares take in part of that weight.", "The remaining notes are on the crystal's structure and ground state.", "r²SCAN puts the magnetic metals Cr, Fe and Co too low in energy beside many of their compounds, so one that has been made can seem unstable, most of all where that element is among its competing phases.", "r²SCAN can give a metal moments that are too large, or that the real one lacks, and can choose the wrong order."], "values": {"filled_shells": {"Co 3d": {"electrons_per_atom": 7.7, "centre_eV": -2.93, "lower_mark_eV": -5.1, "upper_mark_eV": -0.9}, "Ni 3d": {"electrons_per_atom": 8.8, "centre_eV": -2.38, "lower_mark_eV": -4.4, "upper_mark_eV": -0.8}}, "states_at_the_fermi_level_per_eV_per_atom": 0.89, "mean_states_per_eV_per_atom_in_ranges_from_the_fermi_level": {"−1.5 to 0 eV": 1.19, "−0.3 to 0 eV": 0.93, "0 to 0.3 eV": 0.89, "0 to 1.5 eV": 1.11}, "shares_at_the_fermi_level_percent": {"Co 3d": 68, "Ni 3d": 21, "the rest": 11}, "states_at_the_fermi_level_per_eV_per_atom_of_its_element": {"Co 3d": 0.78, "Ni 3d": 0.84}}, "structure": {"cell": {"a": 4.281, "c": 6.063}, "sites": [["Co", "1a", 0, 0, 0], ["Co", "6k", 0.3342, 0, 0.3345], ["Ni", "2c", "1/3", "2/3", 0]], "relaxed_in": "r²SCAN", "starting_structure": "a calculated one from the Alexandria database"}, "ground_state": {"method": "r²SCAN", "program": "our DFT code", "energy_above_hull_meV_per_atom": 32, "magnetic_order": "ferromagnetic"}, "notes_on_the_results": {"notes": ["Within 1.5 eV of the Fermi level the density of states, per eV and atom and averaged over about 0.1 eV, is highest (2.51) at the lower end of that range. Within 1.5 eV of the Fermi level it is lowest (0.51) at the upper end of that range."]}, "run_times": {"this_property": ["Our DFT code, r²SCAN single point with density of states (9 atoms, 600 k-points, 3,564-point k-mesh for the density of states, spin-polarised): 41 s on 16 vCPUs (AMD EPYC)."]}}